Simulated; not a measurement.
{"formula": "BaAg2O2", "space_group": "I4_1/amd", "property": "infrared spectrum", "method": {"name": "r²SCAN, from the harmonic vibrations at Γ and the Born charges", "program": "dft", "known_error": "In our tests of r²SCAN on 200 measured infrared and Raman lines of 41 crystals, half of the frequencies were within 1.6% and nine in ten within 7%, soft ones worst, but no intensity was compared with a measurement."}, "notes": ["Only a few kinds of bond are examined in naming a mode's motion, so it may also stretch others.", "The lines are at their harmonic, transverse frequencies. Stability away from Γ wasn't calculated. Intensities are areas, averaged over directions and for a mole of the formula as it's written. A relative one has the largest as 100, and is null where symmetry forbids the line. Brackets give the direction of the field that is absorbed. Only the main shares of the kinetic energy are given.", "The remaining notes are on the crystal's structure and ground state.", "r²SCAN puts Cu's and Ag's filled d levels too high, so such a compound's gap is typically 0.8 to 1.5 eV too narrow, and can close."], "structure": {"origin_choice": 2, "cell": {"a": 5.856, "c": 10.813}, "sites": [["Ag", "8c", 0, 0, 0], ["Ba", "4b", 0, 0.25, 0.375], ["O", "8e", 0, 0.25, 0.1363]], "relaxed_in": "r²SCAN", "starting_structure": "a calculated one from the Materials Project"}, "values": {"infrared_active_lines": 8, "strongest_line_cm-1": 493, "its_intensity_km_per_mol": 767, "total_intensity_km_per_mol": 2091, "highest_polar_longitudinal_frequency_cm-1": 570, "lines": [{"frequency_cm-1": 34, "symmetry": "Eu (⊥ c)", "relative_intensity": 1, "raman_active": false, "kinetic_energy": "Ag 84%, Ba 15%"}, {"frequency_cm-1": 75, "symmetry": "B2u", "relative_intensity": null, "raman_active": false, "kinetic_energy": "Ag 98%"}, {"frequency_cm-1": 77, "symmetry": "Eg", "relative_intensity": null, "raman_active": true, "kinetic_energy": "Ba 55%, O 45%"}, {"frequency_cm-1": 80, "symmetry": "Eu (⊥ c)", "relative_intensity": 3, "raman_active": false, "kinetic_energy": "Ag 84%, O 15%"}, {"frequency_cm-1": 86, "symmetry": "Eu (⊥ c)", "relative_intensity": 26, "raman_active": false, "kinetic_energy": "Ba 48%, Ag 42%"}, {"frequency_cm-1": 88, "symmetry": "A1u", "relative_intensity": null, "raman_active": false, "kinetic_energy": "Ag 100%"}, {"frequency_cm-1": 91, "symmetry": "B1u", "relative_intensity": null, "raman_active": false, "kinetic_energy": "Ag 100%"}, {"frequency_cm-1": 92, "symmetry": "A2u (∥ c)", "relative_intensity": 1, "raman_active": false, "kinetic_energy": "Ag 61%, Ba 39%"}, {"frequency_cm-1": 96, "symmetry": "Eg", "relative_intensity": null, "raman_active": true, "kinetic_energy": "O 55%, Ba 45%"}, {"frequency_cm-1": 131, "symmetry": "B1g", "relative_intensity": null, "raman_active": true, "kinetic_energy": "Ba 100%"}, {"frequency_cm-1": 157, "symmetry": "B2u", "relative_intensity": null, "raman_active": false, "kinetic_energy": "Ag 87%"}, {"frequency_cm-1": 162, "symmetry": "A2u (∥ c)", "relative_intensity": 16, "raman_active": false, "kinetic_energy": "Ag 65%, Ba 25%"}, {"frequency_cm-1": 188, "symmetry": "Eu (⊥ c)", "relative_intensity": 46, "raman_active": false, "kinetic_energy": "O 85%"}, {"frequency_cm-1": 388, "symmetry": "Eg", "relative_intensity": null, "raman_active": true, "kinetic_energy": "O 100%", "motion": "stretches Ag–O"}, {"frequency_cm-1": 448, "symmetry": "B1g", "relative_intensity": null, "raman_active": true, "kinetic_energy": "O 100%", "motion": "stretches Ag–O"}, {"frequency_cm-1": 454, "symmetry": "Eu (⊥ c)", "relative_intensity": 78, "raman_active": false, "kinetic_energy": "O 80%, Ag 20%", "motion": "stretches Ag–O"}, {"frequency_cm-1": 462, "symmetry": "A1g", "relative_intensity": null, "raman_active": true, "kinetic_energy": "O 100%", "motion": "stretches Ag–O"}, {"frequency_cm-1": 493, "symmetry": "A2u (∥ c)", "relative_intensity": 100, "raman_active": false, "kinetic_energy": "O 81%, Ag 18%", "motion": "stretches Ag–O"}, {"frequency_cm-1": 518, "symmetry": "B2u", "relative_intensity": null, "raman_active": false, "kinetic_energy": "O 85%", "motion": "stretches Ag–O"}]}, "ground_state": {"method": "r²SCAN", "program": "dft", "energy_above_hull_meV_per_atom": 17, "magnetic_order": "none"}, "notes_on_the_results": {"notes": ["By symmetry, the optical modes are A1g + 2B1g + 3Eg, seen in Raman spectra alone; 3A2u + 5Eu, seen in infrared spectra alone; and A1u + B1u + 3B2u, seen in neither.", "The Born charges, as means over directions and each element's atoms, are 0.74 for Ag, 2.98 for Ba and −2.23 for O. A line's dipole needn't follow from the mean Born charges, since their principal values run from 0.16 to 1.66 for Ag."]}, "run_times": {"this_property": ["r²SCAN DFPT Γ-point phonons, permittivity and Born charges with their ground state (10 atoms, 75 k-points, further k-points of its own for the field's response): 18 s on 16 vCPUs (AMD EPYC)."]}}